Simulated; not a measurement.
{"formula": "KAsH", "space_group": "C2/m", "property": "orbital make-up of the electronic states", "method": {"name": "r²SCAN, with Löwdin's projections of the states", "program": "our DFT code", "known_error": "In our tests on 61 crystals, our DFT code and VASP agreed within 0.05 eV on a centre and 1 point on a share nine times in ten, but another choice of orbitals often changes a share by 10 to 60% of itself, and typically moves a centre by 0.1 eV, or by 0.3 for an early metal's d and 0.7 for a metal's p."}, "notes": ["Our DFT code projects the states on free atoms' orbitals, made orthogonal by Löwdin's method, and our own script averages over energy, so counts and shares are approximate.", "A shell's centre is the mean energy of the middle 80% of its filled states, over all its element's atoms, and its marks are the means around their 10% and 90% points. Its count includes its share of the bonds, so a formally empty shell has one too.", "Energies are from the valence-band top, and states are counted down to −12 eV, or −17 for K 3p, As 4s and As 4p. A shell may have gaps between its marks, so its centre is a mean and needn't be a level. Weight in a distant band can pull a mark far out, and the centre too.", "The shares of the highest filled and the lowest empty state are means over any states that are degenerate with them. Those within 0.3 eV can differ, since a flatter band nearby can outweigh that state.", "The rest of the states lies in shells that aren't named, such as most elements' outer s, or in no orbital, as between the atoms. At the lowest empty state it is so large that the named shells are a poor description. Most metals' empty p shells aren't projected on, so their neighbours' counts and shares take in part of that weight."], "caution": "The crystal's structure or ground state is in some doubt; see the notes after the results.", "values": {"filled_shells": {"K 3p": {"electrons_per_atom": 6.0, "centre_eV": -15.36, "lower_mark_eV": -15.5, "upper_mark_eV": -15.3}, "As 4s": {"electrons_per_atom": 1.7, "centre_eV": -11.04, "lower_mark_eV": -13.0, "upper_mark_eV": -4.7}, "As 4p": {"electrons_per_atom": 3.9, "centre_eV": -3.21, "lower_mark_eV": -6.4, "upper_mark_eV": -0.9}, "H 1s": {"electrons_per_atom": 0.9, "centre_eV": -6.23, "lower_mark_eV": -10.8, "upper_mark_eV": -4.5}}, "shares_within_0.3_eV_of_the_valence_band_top_percent": {"As 4p": 94, "the rest": 5}, "shares_within_0.3_eV_of_the_conduction_band_bottom_percent": {"As 4p": 50, "As 4s": 11, "H 1s": 4, "the rest": 35}, "shares_of_the_highest_filled_state_percent": {"As 4p": 98, "the rest": 2}, "shares_of_the_lowest_empty_state_percent": {"As 4p": 39, "As 4s": 17, "H 1s": 1, "the rest": 43}}, "structure": {"cell": {"a": 11.686, "b": 5.191, "c": 4.627, "beta": 93.26}, "sites": [["K", "4i", 0.1259, 0, 0.2241], ["As", "4i", 0.4183, 0, 0.3141], ["H", "4i", 0.3318, 0, 0.5537]], "relaxed_in": "r²SCAN", "starting_structure": "a calculated one from the Alexandria database"}, "ground_state": {"method": "r²SCAN", "program": "our DFT code", "energy_above_hull_meV_per_atom": 21, "magnetic_order": "none"}, "notes_on_the_results": {"notes": ["The highest energy at which K 3p holds most of the states is −15.23 eV, and the next band begins 2.05 eV above that.", "The remaining notes are on the crystal's structure and ground state.", "The crystal's relaxation began in space group P-1 with 6 atoms in the primitive cell, and ended within 0.03 Å of the higher symmetry of space group C2/m.", "In r²SCAN, a gap as narrow as this crystal's is often half the real one, or less."]}, "run_times": {"this_property": ["Our DFT code, r²SCAN single point with density of states (6 atoms, 210 k-points, 1,440-point k-mesh for the density of states): 26 s on 16 vCPUs (Intel Xeon)."]}}